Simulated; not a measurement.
{"formula": "SrGe2", "space_group": "Pnma", "property": "surface energy and band edges", "of": {"face": "(1 0 1)", "termination": "SrGe2, with Ge at 0.70 Å beneath it as cut"}, "method": {"name": "r²SCAN on a slab, with HSE06 for the band edges that are marked so", "program": "dft", "known_error": "In our tests on ten faces, ionisation energies were on average 0.4 eV off in HSE06 and 0.8 in r²SCAN, and up to 1.1 and 1.7 too low (MgO), and seven faces' affinities 0.3 and 0.4 eV off on average, and up to 0.9 and 1.2; the surface energy is untested."}, "notes": ["The cut breaks 25.5 Sr–Ge (3.25 to 3.65 Å) bonds per nm², for the two new faces together.", "The slab is bare and stoichiometric. A learned potential (PET-OMat) chose its cut and starting positions, from which r²SCAN relaxed it, with its middle held. A reconstruction may have been missed.", "The remaining notes are on the crystal's structure and ground state.", "A real form can lie above another if it is made at high pressure or temperature. DFT can also misrank two forms, as r²SCAN puts rutile above anatase, and hcp Co above bcc."], "values": {"surface_energy_J_per_m2": 0.64, "ionisation_energy_eV": 4.0, "electron_affinity_eV": 3.37, "ionisation_energy_hse06_eV": 4.08, "electron_affinity_hse06_eV": 3.28, "gap_at_face_eV": 0.63, "tensile_surface_stress_averaged_over_directions_N_per_m": 0.4, "outer_atoms_move_out_from_slab_middle_A": {"Sr": -0.55, "Ge": 0.09}}, "structure": {"cell": {"a": 8.783, "b": 6.586, "c": 11.247}, "sites": [["Sr", "4c", 0.0139, 0.25, 0.1964], ["Sr", "4c", 0.3489, 0.25, 0.9063], ["Ge", "4c", 0.199, 0.25, 0.4538], ["Ge", "4c", 0.436, 0.25, 0.5892], ["Ge", "8d", 0.1966, 0.0573, 0.6485]], "relaxed_in": "r²SCAN", "starting_structure": "a calculated one from the Materials Project", "slab": {"atoms": 72, "thickness_A": 20.8, "surface_cell": {"a": 6.59, "b": 14.27, "gamma": 90.0}}}, "ground_state": {"method": "r²SCAN", "program": "dft", "energy_above_hull_meV_per_atom": 16, "magnetic_order": "none"}, "notes_on_the_results": {"notes": ["Another cut of this face gives 0.59 J/m².", "The remaining notes are on the crystal's structure and ground state.", "The crystal lies 16 meV per atom above another structure of this formula, a measured one (COD 7221212) in space group P-3m1.", "At its size, the gap in r²SCAN is typically 20 to 40% too narrow, by our tests, and can be under half the real one."]}, "run_times": {"this_property": ["The learned potential PET-OMat, first guess at the structure, which DFT may not use (24 atoms): 9 s on 4 vCPUs (Intel Xeon).", "The learned potential PET-OMat, screening and relaxations of candidate slabs, 4 runs (at most 128 atoms): from 54 s (1 face) to 4.7 min (13 faces) on 16 vCPUs, summing to 8.2 min.", "r²SCAN relaxation in a fixed cell (24 atoms, 12 k-points, cell with vacuum, 5 steps): 83 s on 4 vCPUs (Intel Xeon 6975P-C).", "r²SCAN relaxation in a fixed cell, 9 runs (cell with vacuum): from 45 s (48 atoms, 8 k-points, 5 steps) to 2.4 min (72 atoms, 8 k-points, 5 steps) on 16 vCPUs (Intel Xeon), summing to 12 min.", "r²SCAN single point, 5 runs (24 atoms): from 37 s (6 k-points, cell with vacuum) to 91 s (60 k-points) on 4 vCPUs (Intel Xeon), summing to 5.0 min.", "r²SCAN single point, 13 runs (cell with vacuum): from 21 s (48 atoms, 6 k-points) to 1.8 min (72 atoms, 10 k-points) on 16 vCPUs, summing to 12 min.", "r²SCAN single point with band energies, 5 runs (cell with vacuum): from 2.1 min (48 atoms, 20 k-points, bands at 16 k-points) to 4.1 min (72 atoms, 10 k-points, bands at 14 k-points) on 16 vCPUs (Intel Xeon), summing to 15 min.", "r²SCAN single point with band energies, 2 runs (24 atoms, bands at 1 k-point): 33 s (24 k-points) and 40 s (32 k-points) on 4 vCPUs (Intel Xeon).", "HSE06 single point with band energies (24 atoms, 24 k-points, bands at 2 k-points): 53 s on 32 vCPUs (Intel Xeon).", "HSE06 single point, 5 runs (6 k-points, cell with vacuum): from 68 s (24 atoms) to 8.9 min (48 atoms) on 16 vCPUs (Intel Xeon), summing to 24 min.", "Together these used 20 vCPU-hours.", "These runs were for 5 cuts of its faces together."]}}